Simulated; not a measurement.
{"formula": "Ba3CaCo2O8", "space_group": "P-3m1", "property": "refractive index and optical absorption", "method": {"name": "r²SCAN+U by independent particles, moved to HSE06's gap, without excitons, local fields, phonons or spin–orbit coupling", "program": "dft", "known_error": "We have no test on magnets, and in our tests on 54 other crystals with direct gaps over 1.2 eV, it missed the refractive index measured below the gap by 3% on average."}, "notes": ["In a magnet one shift for all transitions is crude, and those within an ion's own shell, which colour many such crystals, are missing.", "The onsets share the error of HSE06's gap. In our tests on 44 magnetic insulators of 3d metals, HSE06 missed the measured gap, mostly an edge of absorption, by 0.7 eV on average, and was usually too wide.", "The remaining notes are on the crystal's structure and ground state.", "In our tests on oxides, the gap in r²SCAN with a U missed measured ones by 0.5 eV on average, and was about as often too wide as too narrow.", "r²SCAN+U can choose the wrong magnetic order, or give one to a crystal that really has none."], "caution": "Some of these results are doubtful; see the notes after them.", "values": {"refractive_index_at_long_wavelengths": 2.03, "electronic_permittivity": 4.1, "refractive_index_at_589_nm": 2.12, "refractive_index_at_589_nm_by_polarisation": {"across c": 2.08, "along c": 2.22}, "birefringence_at_long_wavelengths": 0.125, "birefringence_at_589_nm": 0.142, "abbe_number": 12, "onset_of_direct_absorption_at_1_per_μm_eV": 3.19, "onset_above_band_gap_eV": 0.07, "onset_of_direct_absorption_at_10_per_μm_eV": 3.32, "direct_absorption_at_589_nm_per_μm": 0, "efficiency_of_an_ideal_solar_cell_0.5_μm_thick_by_direct_absorption_percent": 2.9}, "structure": {"cell": {"a": 5.906, "c": 7.522}, "sites": [["Ba", "1a", 0, 0, 0], ["Ba", "2d", "1/3", "2/3", 0.3451], ["Ca", "1b", 0, 0, 0.5], ["Co", "2d", "1/3", "2/3", 0.787], ["O", "2d", "1/3", "2/3", 0.0186], ["O", "6i", 0.1719, 0.8281, 0.6918]], "relaxed_in": "r²SCAN+U (U = 2.3 eV on Co)", "starting_structure": "a calculated one from the Alexandria database"}, "ground_state": {"method": "r²SCAN+U", "program": "dft", "energy_above_hull_meV_per_atom": 33, "magnetic_order": "antiferromagnetic"}, "notes_on_the_results": {"notes": ["Every transition is moved up by 1.25 eV, which makes the least direct gap 3.16 eV, as in HSE06. The band gap in HSE06 is 3.12 eV, and without phonons nothing is absorbed between the two.", "The transition across r²SCAN+U's least direct gap is forbidden or nearly so: its Kane energy 2|p|²/m is under 0.01 eV. No transition at that point up to 3.0 eV higher has a mean Kane energy of 1 eV.", "The polarisations' onsets lie close together: their spread, from where one reaches 1 per μm to where all do, is 0.04 eV.", "Up to 10 eV, the mean ε₂, smoothed by 0.1 eV, has peaks of 4.4 at 4.6 eV, 2.2 at 5.8 eV, 3.9 at 7.1 eV and 3.5 at 9.0 eV.", "Sunlight (AM1.5G) offers 1.3 mA/cm² above the band gap of 3.12 eV, of which a film 500 nm thick on a mirror, with no reflection at its front, absorbs 1.1. With only the radiative loss of a perfect absorber with that gap, a film's efficiency would be 2.9%.", "The order of its spins splits polarisations that the given structure makes alike, so the spread of the onsets is unsure, and the birefringence may owe something to that order."]}, "run_times": {"this_property": ["HSE06 single point with band energies (28 atoms, 18 k-points, bands at 9 k-points, spin-polarised): 98 s on 16 vCPUs (AMD EPYC).", "r²SCAN+U single point with independent-particle optics, 2 runs (28 atoms, 120 k-points, spin-polarised): 1.9 min (1 k-point for the optics, 102 empty bands) and 83 min (153 empty bands, k·p interpolation between the k-points) on 16 vCPUs (AMD EPYC).", "Together these used 23 vCPU-hours."]}}